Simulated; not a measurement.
{"formula": "Sr2MgSb2", "space_group": "Cmc2_1", "property": "point defect", "of": {"defect": "interstitial Sr"}, "method": {"name": "DD-RSH-CAM supercell at one k-point, with the atoms held where r²SCAN+rVV10 left them after a search in PBEsol, and corrected for its size", "program": "VASP 6.6.1, with our DFT code for the band gap and the permittivities, and pydefect 0.10.1 for the correction"}, "notes": ["Charges from +2 to −4 were calculated, in a supercell of 50 atoms whose images lie 12.2 Å apart. There, at one mean-value k-point, away from Γ, VASP relaxed 17 defect structures with PBEsol, and then, with r²SCAN+rVV10, the best at each charge that the defect held. A relaxation stops, often at its first step in the second functional, once it is predicted to gain under 4 meV more in the first or 8 meV in the second, and that gain is counted. One that runs out of steps may have up to 50 meV left. The size correction (after Kumagai and Oba) uses a static permittivity of 13.9 to 14.4 by axis.", "Only its likeliest places were calculated, so a lower one may have been missed. Only the nearest neighbours are listed, so longer bonds may be left out.", "A shallow level's depth isn't the hybrid's own, since the model takes its mass and permittivity from the study in r²SCAN.", "The remaining notes are on the crystal's structure and ground state.", "Without spin–orbit coupling, a narrow gap in r²SCAN+rVV10 of a compound of Sb, Te, Hg or Tl can be too wide as well as too narrow.", "With spin–orbit coupling a gap in r²SCAN+rVV10 is usually too narrow, so it needn't be nearer the real one than the gap without."], "structure": {"cell": {"a": 4.766, "b": 17.834, "c": 7.938}, "sites": [["Sr", "4a", 0, 0.0293, 0], ["Sr", "4a", 0, 0.2027, 0.3264], ["Mg", "4a", 0, 0.4051, 0.1545], ["Sb", "4a", 0, 0.1713, 0.7423], ["Sb", "4a", 0, 0.4364, 0.7891]], "relaxed_in": "r²SCAN+rVV10", "starting_structure": "a calculated one, made by putting other elements into a structure from the Materials Project or the Crystallography Open Database and relaxing it with the learned potential PET-OMat"}, "values": {"host_band_gap_eV": 1.48, "stable_charges": [2, 1, 0], "transition_levels": [{"charges": "+2/+1", "above_valence_band_eV": 1.39, "below_conduction_band_eV": 0.08, "kind": "shallow donor"}, {"charges": "+1/0", "above_valence_band_eV": 1.46, "below_conduction_band_eV": 0.02, "kind": "shallow donor"}]}, "ground_state": {"method": "r²SCAN+rVV10", "program": "our DFT code", "energy_above_hull_meV_per_atom": 0, "magnetic_order": "none"}, "notes_on_the_results": {"notes": ["VASP then ran DD-RSH-CAM on three of the defect's structures and on the perfect cell, with the atoms held. Those are the states that were stable in r²SCAN or might become so, and the hybrid hasn't tested any other charge. The valence-band top is the perfect cell's highest level, moved by r²SCAN's step from its k-point to the true top, and the gap of 1.5 eV is DD-RSH-CAM's by our DFT code. These values leave out spin–orbit coupling, which narrows the ground state's gap by 0.16 eV. DD-RSH-CAM's share of exact exchange falls from 100% at short range to 12% at long range, which is the inverse of the crystal's electronic permittivity, and is half way between at 0.4 Å.", "As the Fermi level rises through the gap, the defect's charge goes from +2 to +1, then 0. (+2/+1) is shallow: no deeper state of its electron was found, and a hydrogen-like model with a calculated band mass of 0.31 free-electron masses binds it by roughly 0.084 eV. (+1/0) is shallow: no deeper state of its electron was found, and a hydrogen-like model with a calculated band mass of 0.31 free-electron masses binds it by roughly 0.021 eV. No negative state was found to be stable in the gap.", "Counting from the valence-band top, the study from r²SCAN+rVV10's energies, in HSE06's gap of 1.4 eV, has (+2/+1) shallow, about 0.084 eV from the conduction-band bottom by a hydrogen-like model; (+1/0) shallow, about 0.021 eV from the conduction-band bottom by a hydrogen-like model.", "At a charge of +2, it has 4 Sb at 3.16 to 3.29 Å, 2 Sr at 3.45 to 3.85 Å and 1 Mg at 3.54 Å, and one Sr atom has moved 1.4 Å away from it."], "on_the_method": {"known_error": "This sort of defect wasn't checked systematically, but donors' levels deeper than 0.1 eV were 0.4 eV from measured ones on average, and anion vacancies' 0.2 eV."}}, "run_times": {"this_property": ["Our DFT code, r²SCAN DFPT permittivity and Born charges with their ground state (10 atoms, 80 k-points, 270-point k-mesh for the density and further k-points of its own for the field's response): 58 s on 16 vCPUs (AMD EPYC).", "Our DFT code, RPA@r²SCAN dielectric matrix at one q-point with its ground state (10 atoms, 3 k-points, 1,407 empty bands, 150 eV screening cutoff): 79 s on 16 vCPUs (Intel Xeon).", "Our DFT code, DD-RSH-CAM single point (10 atoms, 48 k-points): 3.2 min on 16 vCPUs (Intel Xeon).", "Our DFT code, DD-RSH-CAM's screened stand-in single point with band energies (10 atoms, 48 k-points, bands at 2 k-points): 94 s on 16 vCPUs (Intel Xeon).", "Our DFT code, r²SCAN single point, 2 runs (10 atoms): 13 s (36 k-points) and 25 s (144 k-points) on 4 vCPUs (AMD EPYC).", "Our DFT code, r²SCAN single point with band energies, 3 runs (10 atoms, 36 k-points): from 17 s (bands at 11 k-points) to 43 s (bands at 62 k-points) on 4 vCPUs (AMD EPYC), summing to 80 s.", "Our DFT code, HSE06 single point with band energies (10 atoms, 48 k-points, bands at 2 k-points): 97 s on 16 vCPUs (Intel Xeon).", "Our DFT code, r²SCAN single point with band energies (10 atoms, 72 k-points, bands at 4 k-points): 14 s on 4 vCPUs (Intel Xeon).", "Our DFT code, r²SCAN DFPT Γ-point phonons, permittivity and Born charges with their ground state (10 atoms, 80 k-points, 270-point k-mesh for the density and further k-points of its own for the field's response): 3.3 min on 16 vCPUs (Intel Xeon).", "pydefect, finite-size charge corrections, 22 runs: 2 to 4 s each on 4 vCPUs, summing to 65 s.", "Its runs, timed or not, include those on the perfect crystal, and the semilocal search for the defect's structures."]}}